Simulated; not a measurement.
{"formula": "MgPtIn", "space_group": "P-62m", "property": "relaxed structure and formation energy", "method": {"name": "r²SCAN", "program": "our DFT code", "known_error": "On alloys and other crystals with few anions or none in our tests, it missed measured formation enthalpies by 0.05 eV per atom and volumes by 1.5% on average. Its competing phases and elements may have used any of our builds. Put on one zero, their energies agreed within 0.13 meV per atom in nine of ten, but about one magnetic run in fifty ended in another state."}, "notes": ["A learned potential took the relaxation's first steps, and DFT finished it. No distortion of lower symmetry was looked for, except any that an order of spins or orbitals brings, so the crystal may be unstable against one.", "The values with spin–orbit coupling rest on a further run, with no atom moved. All the others leave it out. In our tests on six compounds, our DFT code and VASP differed by 0.01 eV per atom on average in the coupling's effect on the formation energy.", "The hull is built from a list of measured and predicted phases of these elements, in the same method. Most of those were relaxed by a learned potential and then loosely by DFT, which in a few left the potential's cell as it was.", "In our tests the cohesive energies of 22 transition metals missed by 0.4 eV per atom on average, and a compound carries its elements' errors in proportion.", "The states at the Fermi level are averaged over about 0.1 eV.", "A label such as Pt1 counts that element's sites, in the structure's order.", "The formation energy is relative to hcp Mg, fcc Pt and tetragonal In."], "caution": "Some of these results are doubtful; see the notes after them.", "values": {"formation_energy_eV_per_atom": -0.644, "energy_above_hull_meV_per_atom": 51, "cohesive_energy_eV_per_atom": 3.91, "band_gap_eV": 0.0, "states_at_fermi_level_per_eV_per_atom": 0.32, "unenhanced_sommerfeld_coefficient_mJ_per_K2_per_mol_of_atoms": 0.76, "density_g_per_cm3": 9.87, "volume_Å3_per_atom": 18.73, "magnetic_order": "none", "formation_energy_with_spin_orbit_eV_per_atom": -0.617, "band_gap_with_spin_orbit_eV": 0.0, "states_at_fermi_level_with_spin_orbit_per_eV_per_atom": 0.33, "dimensions_of_bonding": 3, "is_polar": false, "nearest_neighbours_Å": {"Mg–Pt": 2.66, "Pt–In": 2.83}, "neighbours": {"Mg": "4 Pt (2 at 2.66 and 2 at 2.71 Å) and 6 In (4 at 3.11 and 2 at 3.12 Å)", "Pt1": "6 Mg at 2.66 Å and 3 In at 2.83 Å", "Pt2": "3 Mg at 2.71 Å and 6 In at 2.91 Å", "In": "5 Pt (1 at 2.83 and 4 at 2.91 Å) and 6 Mg (4 at 3.11 and 2 at 3.12 Å)"}, "shortest_distances_of_other_pairs_Å": {"Mg–Mg": 3.31, "Pt–Pt": 3.7, "In–In": 3.7}, "lowest_mixture_of_other_formulas": [{"formula": "Mg7Pt4In5", "space_group": "P-6m2", "share_of_atoms": 0.427, "formation_energy_eV_per_atom": -0.631, "structure_is_from": "our own calculations"}, {"formula": "MgPt3In5", "space_group": "C2/c", "share_of_atoms": 0.36, "formation_energy_eV_per_atom": -0.642, "structure_is_from": "Alexandria"}, {"formula": "MgPt", "space_group": "P4/mmm", "share_of_atoms": 0.213, "formation_energy_eV_per_atom": -0.912, "structure_is_by_analogy": true}], "energy_above_that_mixture_meV_per_atom": 51}, "structure": {"cell": {"a": 7.254, "c": 3.699}, "sites": [["Mg", "3f", 0.2631, 0, 0], ["Pt", "1b", 0, 0, 0.5], ["Pt", "2c", "1/3", "2/3", 0], ["In", "3g", 0.6101, 0, 0.5]], "relaxed_in": "r²SCAN", "before_relaxation": {"source": "a calculated one from the Alexandria database", "space_group": "P-62m", "cell": {"a": 7.185, "c": 3.89}, "sites": [["Mg", "3f", 0.2582, 0, 0], ["Pt", "1b", 0, 0, 0.5], ["Pt", "2c", "1/3", "2/3", 0], ["In", "3g", 0.6046, 0, 0.5]]}}, "notes_on_the_results": {"notes": ["Another structure of this formula, one from Alexandria in space group F-43m, lies 38 meV per atom below the crystal. That structure has a formation energy of −0.681 eV per atom and 21.1 Å³ per atom, and is listed with 3 atoms in its primitive cell. On its own mesh of k-points, that structure's gap is zero in r²SCAN.", "No lower state came from starting with parallel spins."]}, "run_times": {"relaxation_and_ground_state": ["The learned potential PET-MAD, first guess at the structure, which DFT may not use (9 atoms): 13 s on 4 vCPUs (AMD EPYC).", "Our DFT code, r²SCAN single point, 5 runs (9 atoms): from 14 s (250 k-points, light settings) to 30 s (637 k-points) on 4 vCPUs (Intel Xeon), summing to 1.8 min.", "Our DFT code, r²SCAN relaxation (9 atoms, 250 k-points, 5 steps): 26 s on 4 vCPUs (Intel Xeon).", "Our DFT code, r²SCAN relaxation (9 atoms, 637 k-points, 6 steps): 7 s on 16 vCPUs (AMD EPYC).", "Our DFT code, r²SCAN single point with band energies (9 atoms, 396 k-points, bands at 132 k-points): 16 s on 16 vCPUs (Intel Xeon).", "Our DFT code, r²SCAN single point with density of states (9 atoms, 128 k-points, 1,024-point k-mesh for the density of states): 27 s on 4 vCPUs (Intel Xeon).", "Our DFT code, r²SCAN+SOC single point with density of states (9 atoms, 128 k-points, 1,024-point k-mesh for the density of states): 11 s on 16 vCPUs (AMD EPYC).", "Together these used 21 vCPU-minutes."]}}